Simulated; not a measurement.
{"formula": "V2CuSn", "space_group": "P4/mmm", "property": "optical response and colour of a metal", "method": {"name": "r²SCAN", "program": "dft", "known_error": "In our tests on 21 metals, its reflectance near 633 nm missed the measured one by 4 percentage points in the median, but by 19 to 28 in copper, TiN and AuAl₂, and in an earlier test by 38 in VN."}, "notes": ["The spectrum is that of independent particles, without local fields or spin–orbit coupling. The free electrons' damping isn't calculated, but taken as 0.1 eV. The transitions between bands are smeared by 0.1 eV, and their lifetimes, which would smooth peaks and dips, are left out.", "A reflectance is a flat surface's at normal incidence, and the colour is that of its mirror reflection in daylight. They and ε are means over polarisations. The film is free-standing and has that mean ε, and the sunlight is AM1.5G. The sphere is far smaller than the wavelength, and a value for a range is a mean over photon energy.", "r²SCAN puts the filled d bands of Cu too high, so any transitions from them begin too low, in a true metal by some tenths of an eV. These are the figures of the magnetic order that is given, and can change much with that order. The plasma energy and colour can be far off if the moments are false.", "The lowest plasmon is taken as the first energy at which ε₁ rises through zero with an ε₂ under 2, or under 5 if that zero is sharp. The strongest peak of energy loss can lie far higher. Over 8 eV ε₁ often grazes zero, so the plasmon can be many eV wide, and another zero could have counted. Its energy hasn't been tested against measurement.", "The remaining notes are on the crystal's structure and ground state.", "r²SCAN can give a metal moments that are too large, or that the real one lacks, and can choose the wrong order.", "r²SCAN's large moments on V made several metals' volumes over 5% too large in our tests."], "structure": {"cell": {"a": 3.822, "c": 4.182}, "sites": [["V", "2e", 0, 0.5, 0.5], ["Cu", "1a", 0, 0, 0], ["Sn", "1c", 0.5, 0.5, 0]], "relaxed_in": "r²SCAN", "starting_structure": "a calculated one from the Alexandria database"}, "values": {"unscreened_plasma_energy_of_free_electrons_eV": 3.69, "least_unscreened_plasma_energy_over_polarisations_eV": 3.44, "polarisation_of_plasmon_and_onset": "along c", "lowest_plasmon_eV": 15.33, "interband_onset_eV": null, "reflectance_percent": {"450 nm": 53, "550 nm": 52, "633 nm": 52, "650 nm": 51}, "permittivity_at_633_nm": {"ε1": 12, "ε2": 24}, "interband_ε2": {"0.5 eV": 23, "0.75 eV": 20, "1 eV": 14, "1.25 eV": 16, "1.5 eV": 20, "2 eV": 24, "3 eV": 17, "5 eV": 11}, "colour_CIELAB": {"L*": 77, "a*": 0, "b*": -1, "C*": 1}, "sunlight_absorbed_by_an_opaque_piece_percent": 49, "daylight_through_a_10_nm_film_percent": 19, "width_of_hyperbolic_range_eV": 0.0, "absorption_of_a_small_sphere_in_water_um2_per_um3": {"400 to 700 nm": 11, "700 to 1350 nm": 4.7}, "mean_interband_ε2_from_800_to_2500_nm": 18}, "ground_state": {"method": "r²SCAN", "program": "dft", "energy_above_hull_meV_per_atom": 30, "magnetic_order": "antiferromagnetic"}, "notes_on_the_results": {"notes": ["The free electrons' plasma energy is 3.69 eV (3.4 across c and 4.1 along c). The plasmon is given for light polarised along c, where the crystal conducts best. That polarisation's ε₁ first rises through zero at 1.01 eV, but with an ε₂ of 16 that is too damped to count as a plasmon. The lowest zero that is sharp, or has little loss, is the plasmon at 15.33 eV.", "Up to 8 eV, the mean ε₂ of the transitions between bands has local peaks of 24 at 2.0 eV and 13 at 5.2 eV. For light polarised along c, the ε₂ of the transitions between bands is already over 1 at 0.3 eV, the lowest energy that is looked at, so no onset is given. A clear window, in which it stays under 1 just above the plasmon, is looked for only where the plasmon lies under 5 eV.", "At 633 nm, depending on the polarisation, it reflects 53% across c and 49% along c, a contrast of 5 points by the unrounded values.", "Between 0.5 and 5 eV, a small sphere of it in water absorbs with its most prominent peak at 4.64 eV, where its cross-section for each volume is 50 μm² per μm³ and ε is 0.03 + 6.4i. The sphere's plasmon needs ε₁ near −3.5 and a small ε₂.", "From 5.12 eV to 5.48 eV, ε₁ is negative for one polarisation and positive for another, and that is the widest of several such stretches. But to count as hyperbolic it has to be larger in size than ε₂ in both, and no such range is 0.05 eV wide. Within that stretch it comes nearest at 5.32 eV, where ε is −3.2 + 11i across c and 3.6 + 11i along c."]}, "run_times": {"this_property": ["r²SCAN single point with independent-particle optics (8 atoms, 726 k-points, 363-point k-mesh for the optics, 118 bands, k·p interpolation between the k-points, spin-polarised): 2.8 min on 4 vCPUs (Intel Xeon)."]}}